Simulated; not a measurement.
{"formula": "Ca2Zn4GaAl3", "space_group": "P-4m2", "property": "relaxed structure and formation energy", "method": {"name": "r²SCAN", "program": "dft", "known_error": "On alloys and other crystals with few anions or none in our tests, it missed measured formation enthalpies by 0.05 eV per atom and volumes by 1.5% on average. Its competing phases and elements may have used any of our builds. Put on one zero, their energies agreed within 0.13 meV per atom in nine of ten, but about one magnetic run in fifty ended in another state."}, "notes": ["A learned potential took the relaxation's first steps, and DFT finished it. No distortion of lower symmetry was looked for, except any that an order of spins or orbitals brings, so the crystal may be unstable against one.", "The hull is built from a list of measured and predicted phases of these elements, in the same method. Most of those were relaxed by a learned potential and then loosely by DFT, which in a few left the potential's cell as it was.", "The states at the Fermi level are averaged over about 0.1 eV.", "A label such as Zn1 counts that element's sites, in the structure's order.", "The formation energy is relative to fcc Ca, hcp Zn, α-Ga and fcc Al.", "Our list of phases has no other structure of this formula, so none was compared."], "structure": {"cell": {"a": 4.151, "c": 11.093}, "sites": [["Ca", "2g", 0, 0.5, 0.2508], ["Zn", "1a", 0, 0, 0], ["Zn", "1b", 0.5, 0.5, 0], ["Zn", "2g", 0, 0.5, 0.6396], ["Ga", "1c", 0.5, 0.5, 0.5], ["Al", "1d", 0, 0, 0.5], ["Al", "2g", 0, 0.5, 0.8648]], "relaxed_in": "r²SCAN", "before_relaxation": {"source": "a calculated one from the Alexandria database", "space_group": "P-4m2", "cell": {"a": 4.184, "c": 11.229}, "sites": [["Ca", "2g", 0, 0.5, 0.2486], ["Zn", "1a", 0, 0, 0], ["Zn", "1b", 0.5, 0.5, 0], ["Zn", "2g", 0, 0.5, 0.6411], ["Ga", "1c", 0.5, 0.5, 0.5], ["Al", "1d", 0, 0, 0.5], ["Al", "2g", 0, 0.5, 0.8651]]}}, "values": {"formation_energy_eV_per_atom": -0.302, "energy_above_hull_meV_per_atom": 59, "cohesive_energy_eV_per_atom": 2.67, "band_gap_eV": 0.0, "states_at_fermi_level_per_eV_per_atom": 0.34, "unenhanced_sommerfeld_coefficient_mJ_per_K2_per_mol_of_atoms": 0.81, "density_g_per_cm3": 4.28, "volume_Å3_per_atom": 19.12, "magnetic_order": "none", "dimensions_of_bonding": 3, "is_polar": false, "nearest_neighbours_Å": {"Zn–Al": 2.5, "Zn–Ga": 2.59, "Ca–Zn": 3.18}, "neighbours": {"Ca": "8 Zn (4 at 3.18 and 4 at 3.47 Å), 6 Al (4 at 3.20 and 2 at 3.46 Å) and 2 Ga at 3.46 Å", "Zn1 and Zn2": "4 Al at 2.56 Å, 4 Zn at 2.94 Å and 4 Ca at 3.47 Å [distorted cuboctahedron]", "Zn3": "3 Al (1 at 2.50 and 2 at 2.59 Å), 2 Ga at 2.59 Å and 4 Ca at 3.18 Å", "Ga": "4 Zn at 2.59 Å, 4 Al at 2.94 Å and 4 Ca at 3.46 Å [distorted cuboctahedron]", "Al1": "4 Zn at 2.59 Å, 4 Ga at 2.94 Å and 4 Ca at 3.46 Å [distorted cuboctahedron]", "Al2": "5 Zn (1 at 2.50 and 4 at 2.56 Å) and 4 Ca at 3.20 Å"}, "lowest_mixture_of_other_formulas": [{"formula": "CaZnGaAl2", "space_group": "I4mm", "share_of_atoms": 0.417, "formation_energy_eV_per_atom": -0.411, "structure_is_from": "OQMD"}, {"formula": "CaZn2Al2", "space_group": "I4/mmm", "share_of_atoms": 0.333, "formation_energy_eV_per_atom": -0.338, "structure_is_from": "the Materials Project"}, {"formula": "CaZn5", "space_group": "P6/mmm", "share_of_atoms": 0.2, "formation_energy_eV_per_atom": -0.263, "structure_is_from": "the Materials Project"}, {"formula": "CaZnGa", "space_group": "Imm2", "share_of_atoms": 0.05, "formation_energy_eV_per_atom": -0.49, "structure_is_from": "our own calculations"}], "energy_above_that_mixture_meV_per_atom": 59}, "notes_on_the_results": {"notes": ["No lower state came from starting with parallel spins."]}, "run_times": {"relaxation_and_ground_state": ["The learned potential PET-MAD, first guess at the structure, which DFT may not use (10 atoms): 10 s on 4 vCPUs (AMD EPYC).", "r²SCAN single point, 5 runs (10 atoms): from 10 s (196 k-points, light settings) to 17 s (432 k-points) on 4 vCPUs (AMD EPYC), summing to 64 s.", "r²SCAN relaxation (10 atoms, 196 k-points, 5 steps): 15 s on 4 vCPUs (AMD EPYC).", "r²SCAN single point with band energies (10 atoms, 256 k-points, bands at 115 k-points): 10 s on 16 vCPUs (AMD EPYC).", "Together these used 8.6 vCPU-minutes."]}}